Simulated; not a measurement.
{"formula": "Y6C2S", "space_group": "C2/m", "property": "orbital make-up of the electronic states", "method": {"name": "r²SCAN, with Löwdin's projections of the states", "program": "our DFT code", "known_error": "In our tests on 61 crystals, our DFT code and VASP agreed within 0.05 eV on a centre and 1 point on a share nine times in ten, but another choice of orbitals often changes a share by 10 to 60% of itself, and typically moves a centre by 0.1 eV, or by 0.3 for an early metal's d and 0.7 for a metal's p."}, "notes": ["Our DFT code projects the states on free atoms' orbitals, made orthogonal by Löwdin's method, and our own script averages over energy, so counts and shares are approximate.", "A shell's centre is the mean energy of the middle 80% of its filled states, over all its element's atoms, and its marks are the means around their 10% and 90% points. Its count includes its share of the bonds, so a formally empty shell has one too.", "Energies are from the Fermi level, and states are counted down to −17 eV. A shell may have gaps between its marks, so its centre is a mean and needn't be a level. Weight in a distant band can pull a mark far out, and the centre too.", "Densities of states are of both spins, and are converged to about 5%, except beside narrow peaks and in dips. Those at the Fermi level are averaged over about 0.1 eV, so beside a steep edge they take in its tail.", "The rest of the states lies in shells that aren't named, such as most elements' outer s, or in no orbital, as between the atoms. Most metals' empty p shells aren't projected on, so their neighbours' counts and shares take in part of that weight.", "The d shell of Y is wide enough to take in part of the neighbours' states, so its weight in the filled states and at the Fermi level can be too high."], "structure": {"cell": {"a": 15.976, "b": 3.688, "c": 7.58, "beta": 103.38}, "sites": [["Y", "4i", 0.1704, 0, 0.5627], ["Y", "4i", 0.1733, 0, 0.117], ["Y", "4i", 0.4902, 0, 0.7366], ["C", "4i", 0.3324, 0, 0.6647], ["S", "2a", 0, 0, 0]], "relaxed_in": "r²SCAN", "starting_structure": "a calculated one from the Alexandria database"}, "values": {"filled_shells": {"Y 4d": {"electrons_per_atom": 1.9, "centre_eV": -1.94, "lower_mark_eV": -7.2, "upper_mark_eV": -0.3}, "C 2p": {"electrons_per_atom": 3.4, "centre_eV": -2.2, "lower_mark_eV": -3.1, "upper_mark_eV": -1.4}, "S 3p": {"electrons_per_atom": 4.6, "centre_eV": -5.24, "lower_mark_eV": -5.7, "upper_mark_eV": -4.0}}, "states_at_the_fermi_level_per_eV_per_atom": 0.54, "mean_states_per_eV_per_atom_in_ranges_from_the_fermi_level": {"−1.5 to 0 eV": 0.58, "−0.3 to 0 eV": 0.52, "0 to 0.3 eV": 0.67, "0 to 1.5 eV": 0.7}, "shares_at_the_fermi_level_percent": {"Y 4d": 88, "C 2p": 3, "S 3p": 1, "the rest": 8}, "states_at_the_fermi_level_per_eV_per_atom_of_its_element": {"Y 4d": 0.72, "C 2p": 0.07, "S 3p": 0.034}}, "ground_state": {"method": "r²SCAN", "program": "our DFT code", "energy_above_hull_meV_per_atom": 50, "magnetic_order": "none"}, "notes_on_the_results": {"notes": ["Within 1.5 eV of the Fermi level the density of states, per eV and atom and averaged over about 0.1 eV, is highest (1.03) at +0.90 eV. It stays above half of that from −0.08 to +1.28 eV. Within 1.5 eV of the Fermi level it is lowest (0.16) at the lower end of that range."]}, "run_times": {"this_property": ["Our DFT code, r²SCAN single point with density of states (9 atoms, 500 k-points, 2,916-point k-mesh for the density of states): 45 s on 16 vCPUs (AMD EPYC)."]}}